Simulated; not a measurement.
{"formula": "In2Te2Se", "space_group": "Cc", "property": "point defect", "of": {"defect": "Se on Te's site", "site": ["Te", "4a", 0.1494, 0.2773, 0.9034]}, "method": {"name": "HSE06 supercell at one k-point, with the atoms held where r²SCAN+rVV10 left them after a search in PBEsol, and corrected for its size", "program": "VASP 6.6.1, with our DFT code for the band gap and the permittivities, and pydefect 0.10.1 for the correction", "known_error": "This sort of defect wasn't checked systematically, but donors' levels deeper than 0.1 eV were 0.3 eV from measured ones on average, and anion vacancies' 0.5 eV."}, "notes": ["Charges from +2 to −2 were calculated, in a supercell of 50 atoms whose images lie 12.2 Å apart. There, at one mean-value k-point, away from Γ, VASP relaxed 18 defect structures with PBEsol, and then, with r²SCAN+rVV10, the best at each charge that the defect held. A relaxation stops, often at its first step in the second functional, once it is predicted to gain under 4 meV more in the first or 8 meV in the second, and that gain is counted. One that runs out of steps may have up to 50 meV left. The size correction (after Kumagai and Oba) uses a static permittivity of 10.8 to 15.1 by axis. Of two sites it is on the one that is lowest at a charge of 0, by 0.01 eV in PBEsol. Its other charges were started only there, and on another site its levels may differ.", "An electron that might trap itself beside it wasn't sought. Only the nearest neighbours are listed, so longer bonds may be left out.", "The remaining notes are on the crystal's structure and ground state.", "The gap in r²SCAN+rVV10 is typically 20 to 30% too narrow, by our tests.", "With spin–orbit coupling a gap in r²SCAN+rVV10 is usually too narrow, so it needn't be nearer the real one than the gap without."], "values": {"host_band_gap_eV": 1.69, "stable_charges": [0], "transition_levels": []}, "structure": {"cell": {"a": 7.445, "b": 12.829, "c": 7.536, "beta": 109.44}, "sites": [["In", "4a", 0, 0.0895, 0], ["In", "4a", 0.046, 0.2575, 0.5094], ["Te", "4a", 0.1494, 0.2773, 0.9034], ["Te", "4a", 0.1939, 0.076, 0.3937], ["Se", "4a", 0.1397, 0.4185, 0.3629]], "relaxed_in": "r²SCAN+rVV10", "starting_structure": "a calculated one, made by putting other elements into a structure from the Materials Project or the Crystallography Open Database and relaxing it with the learned potential PET-OMat"}, "ground_state": {"method": "r²SCAN+rVV10", "program": "our DFT code", "energy_above_hull_meV_per_atom": 11, "magnetic_order": "none"}, "notes_on_the_results": {"notes": ["VASP then ran HSE06 on one of the defect's structures and on the perfect cell, with the atoms held. Those are the states that were stable in r²SCAN or might become so, and the hybrid hasn't tested any other charge. The valence-band top is the perfect cell's highest level, moved by r²SCAN's step from its k-point to the true top, and the gap of 1.7 eV is HSE06's by our DFT code. These values leave out spin–orbit coupling, which narrows the ground state's gap by 0.17 eV.", "The defect is neutral at every Fermi level, with no level found in the gap. No positive state was found to be stable in the gap. No negative state was found to be stable in the gap.", "Counting from the valence-band top, the study from r²SCAN+rVV10's energies, in the same gap, has no level in the gap.", "At a charge of 0, it has 3 In at 2.66 Å, where Te had 3 In at 2.82 to 2.85 Å."]}, "run_times": {"this_property": ["Our DFT code, r²SCAN single point, 2 runs (10 atoms): 18 s (3×3×3 k-mesh) and 29 s (5×5×5 k-mesh) on 4 vCPUs.", "Our DFT code, r²SCAN single point with band energies, 3 runs (10 atoms): from 8 s (3×3×3 k-mesh, bands at 5 k-points) to 52 s (3×3×3 k-mesh, bands at 76 k-points) on 4 vCPUs, summing to 79 s.", "Our DFT code, HSE06 single point with band energies (10 atoms, 60 k-points, bands at 3 k-points): 2.7 min on 32 vCPUs (Intel Xeon).", "Our DFT code, r²SCAN DFPT Γ-point phonons, permittivity and Born charges with their ground state (10 atoms, 84 k-points, 135-point k-mesh for the density and further k-points of its own for the field's response): 7.0 min on 4 vCPUs (AMD EPYC).", "pydefect, finite-size charge corrections, 14 runs: 2 to 4 s each on 4 vCPUs (AMD EPYC), summing to 37 s.", "Its runs, timed or not, include those on the perfect crystal, and the semilocal search for the defect's structures."]}}